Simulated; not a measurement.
{"formula": "AuSbO3", "space_group": "C2/m", "property": "point defect", "of": {"defect": "Fe on Sb's site"}, "method": {"name": "HSE06 supercell at one k-point, with the atoms held where r²SCAN left them after a search in PBEsol, and corrected for its size", "program": "VASP 6.6.1, with our DFT code for the band gap and the permittivities, and pydefect 0.10.1 for the correction", "known_error": "Twelve levels of V to Ni in five semiconductors, none an oxide or halide, lay 0.2 eV too near the valence band on average and up to 0.75; those tests had no host whose gap r²SCAN closes."}, "notes": ["Charges from +1 to −3 were calculated, in a supercell of 60 atoms whose images lie 9.5 Å apart. There, at one mean-value k-point, away from Γ, VASP relaxed 25 defect structures with PBEsol, and then, with r²SCAN, the best at each charge that the defect held. A relaxation stops, often at its first step in the second functional, once it is predicted to gain under 4 meV more in the first or 8 meV in the second, and that gain is counted. One that runs out of steps may have up to 50 meV left. The size correction (after Kumagai and Oba) uses a static permittivity of 5.7 to 7.8 by axis, from our DFT code's perturbation theory with r²SCAN. That functional gives this crystal next to no gap, so the permittivity is a rough one, from a coarse k-mesh that avoids the points of high symmetry, and with the response to a field in HSE06.", "Where Fe has a partly filled d or f shell, its levels are less sure, since its structures and spins come from semilocal functionals, and a hybrid too can misplace such a shell.", "Only the nearest neighbours are listed, so longer bonds may be left out."], "caution": "Some of these results are doubtful; see the notes after them.", "values": {"host_band_gap_eV": 0.52, "stable_charges": [0], "transition_levels": []}, "structure": {"cell": {"a": 5.394, "b": 9.218, "c": 6.471, "beta": 105.76}, "sites": [["Au", "4g", 0, 0.1813, 0], ["Sb", "4h", 0, 0.34, 0.5], ["O", "4i", 0.4458, 0, 0.6832], ["O", "8j", 0.1294, 0.1893, 0.329]], "relaxed_in": "r²SCAN", "starting_structure": "a calculated one from the Open Quantum Materials Database"}, "ground_state": {"method": "r²SCAN", "program": "our DFT code", "energy_above_hull_meV_per_atom": 40, "magnetic_order": "none"}, "notes_on_the_results": {"notes": ["The perfect crystal gains by a distortion that a defect or a carrier set off in another calculation, so it is probably unstable at 0 K, and these numbers are for the undistorted form.", "VASP then ran HSE06 on four of the defect's structures and on the perfect cell, with the atoms held. Those are the states that were stable in r²SCAN or might become so, with any other spin that lay lowest in PBEsol but that neither of the two could hold, and the hybrid hasn't tested any other charge. The valence-band top is the perfect cell's highest level, moved by r²SCAN's step from its k-point to the true top, and the gap of 0.5 eV is HSE06's by our DFT code. Spin–orbit coupling is left out, and may narrow that gap by up to a few tenths of an eV.", "The defect is neutral at every Fermi level, with no level found in the gap. No positive state was found to be stable in the gap. No negative state was found to be stable in the gap (though the crossing (0/−1) lies only 0.23 eV inside the conduction band).", "Counting from the valence-band top, the study from r²SCAN's energies, in the same gap, has (0/−1) at 0.25 eV.", "At a charge of 0, with five unpaired electrons and 73% of the atoms' spin on one Fe, it has 6 O at 1.82 to 2.07 Å, where Sb had 6 O at 1.96 to 2.02 Å.", "In HSE06 some of the charge is in a band at a charge of −3, so that state is left out.", "At a charge of 0 a carrier has a wide orbital, which in so small a cell gains up to 0.14 eV too much by exchange with itself, so it may be bound that much less.", "In r²SCAN the crystal's bands meet or nearly do, so its step to the valence-band top is rough.", "The remaining notes are on the crystal's structure and ground state.", "The ground state's bands, in r²SCAN, touch or overlap only slightly, and that functional can close a real gap."]}, "run_times": {"this_property": ["Our DFT code, r²SCAN single point, 2 runs (10 atoms): 5 s (63 k-points) and 9 s (245 k-points) on 4 vCPUs.", "Our DFT code, r²SCAN single point with band energies, 5 runs (10 atoms): from 8 s (180 k-points, bands at 27 k-points) to 2.7 min (180 k-points, bands at 1,373 k-points) on 4 vCPUs, summing to 3.4 min.", "Our DFT code, HSE06 single point with band energies, 2 runs (10 atoms, 100 k-points): 52 s (bands at 4 k-points) and 2.2 min (bands at 5 k-points) on 16 vCPUs.", "Our DFT code, r²SCAN DFPT permittivity and Born charges with their ground state (10 atoms, 48 k-points): 2.4 min on 4 vCPUs (AMD EPYC 9R45).", "Our DFT code, HSE06 DFPT permittivity and Born charges with their ground state (10 atoms, 48 k-points): 12 min on 16 vCPUs (AMD EPYC).", "Our DFT code, r²SCAN DFPT Γ-point phonons with their ground state (10 atoms, 48 k-points): 20 s on 16 vCPUs (AMD EPYC).", "pydefect, finite-size charge corrections, 30 runs: 2 to 3 s each on 4 vCPUs, summing to 71 s.", "Its runs, timed or not, include those on the perfect crystal, and the semilocal search for the defect's structures."]}}